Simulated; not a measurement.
{"formula": "Ga2Se5", "space_group": "I4/m", "property": "lattice thermal conductivity", "of": {"temperature_K": 300}, "method": {"name": "the phonons' Boltzmann equation with three-phonon, four-phonon and isotope scattering, and wave-like tunnelling between branches, on forces from r²SCAN+rVV10", "program": "The DFT code, phono3py 4.13 and FourPhonon 1.3, with our own scripts for the force constants", "known_error": "In our test of r²SCAN near 300 K on 44 crystals that are bonded in three dimensions, it lay typically 13% above single crystals' measured values and 50% above polycrystals', and one in ten was off by a factor of 2."}, "notes": ["The conductivity is a mean over directions, for the perfect lattice as it is at 0 K, whether or not that survives to this temperature.", "The force constants were fitted to the forces in 148 randomly displaced supercells, with Born charges found by perturbation theory with r²SCAN.", "The strongest bonds set the cubic forces' share, which says little of a loosely held atom.", "The carriers' medians are weighted by the heat that each mode carries, and that of the free path needn't be the product of the other two. These medians follow whichever modes still carry the heat, so more scattering can raise them.", "Branches are counted from the lowest at each wavevector.", "The phonons' mesh has 1,782 wavevectors, and a listed mode's share of the heat is that of all its equivalent wavevectors together. The modes nearest Γ also stand for the longer waves that the mesh misses, so their shares, and those of the lowest frequencies, depend on the mesh.", "Tunnelling between branches is in the conductivity, and is left out of the shares of the heat and of the medians.", "An element's sites are numbered in the order in which the structure lists them.", "Wavevectors q are in the reciprocal axes of the conventional cell.", "The remaining notes are on the crystal's structure and ground state.", "The gap in r²SCAN+rVV10 is typically 20 to 30% too narrow, by our tests."], "caution": "The crystal's structure or ground state is in some doubt; see the notes after the results.", "values": {"conductivity_W_per_m_K": 3.7, "conductivity_by_axis_W_per_m_K": {"a": 2.9, "b": 2.9, "c": 5.2}, "isotopically_pure_conductivity_W_per_m_K": 3.7, "conductivity_in_100_nm_grains_W_per_m_K": 2.2, "conductivity_by_axis_within_one_100_nm_grain_W_per_m_K": {"a": 1.9, "b": 1.9, "c": 3.0}, "frequency_below_which_heat_is_carried_in_100_nm_grains_cm-1": {"50%": 53, "90%": 141}, "percent_of_heat_by_the_lowest_three_branches_in_100_nm_grains": 67, "lattice_thermal_diffusivity_mm2_per_s": 2.3, "isochoric_heat_capacity_MJ_per_m3_K": 1.62, "heat_carriers": {"median_free_path_nm": 53, "median_speed_km_per_s": 2.0, "median_lifetime_ps": 23, "percent_of_heat_capacity_that_carries_half_the_heat": 0.77}, "frequency_below_which_heat_is_carried_cm-1": {"50%": 41, "90%": 104}, "percent_of_heat_by_frequency_cm-1": {"0 to 20": 18, "20 to 40": 29, "40 to 60": 24, "60 to 80": 12, "80 to 100": 6, "100 to 120": 3, "120 to 140": 2, "140 to 160": 2, "over 160": 4}, "percent_of_heat_by_branch": {"1": 21, "2": 24, "3": 35, "4": 2, "5": 3, "6": 1, "7 to 21": 14}, "modes_that_carry_the_most_heat": [{"branch": 3, "at": "q = (0, 0, 1/11)", "equivalent_wavevectors": 2, "frequency_cm-1": 21, "speed_km_per_s": 4.4, "lifetime_ps": 150, "percent_of_heat": 3.7}, {"branch": 3, "at": "q = (1/9, 0, 1/11)", "equivalent_wavevectors": 8, "frequency_cm-1": 26, "speed_km_per_s": 3.8, "lifetime_ps": 53, "percent_of_heat": 3.6}, {"branch": 2, "at": "q = (1/9, 0, 0)", "equivalent_wavevectors": 4, "frequency_cm-1": 11, "speed_km_per_s": 2.1, "lifetime_ps": 240, "percent_of_heat": 3.2}, {"branch": 1, "at": "q = (1/9, 0, 0)", "equivalent_wavevectors": 4, "frequency_cm-1": 11, "speed_km_per_s": 2.1, "lifetime_ps": 210, "percent_of_heat": 2.8}, {"branch": 3, "at": "q = (1/9, 0, 2/11)", "equivalent_wavevectors": 8, "frequency_cm-1": 43, "speed_km_per_s": 3.9, "lifetime_ps": 46, "percent_of_heat": 2.7}, {"branch": 1, "at": "q = (1/9, 0, 1/11)", "equivalent_wavevectors": 8, "frequency_cm-1": 14, "speed_km_per_s": 2.0, "lifetime_ps": 120, "percent_of_heat": 2.2}, {"branch": 3, "at": "q = (1/9, 1/9, 1/11)", "equivalent_wavevectors": 8, "frequency_cm-1": 30, "speed_km_per_s": 3.4, "lifetime_ps": 42, "percent_of_heat": 2.2}, {"branch": 3, "at": "q = (1/9, 0, 0)", "equivalent_wavevectors": 4, "frequency_cm-1": 18, "speed_km_per_s": 3.4, "lifetime_ps": 64, "percent_of_heat": 2.1}], "heat_capacity_weighted_anharmonic_linewidth_percent_of_frequency": 2.0, "cubic_forces_at_classical_thermal_displacements_percent_of_harmonic": 16, "four_phonon_percent_of_heat_carrying_phonons_scattering": 9, "tunnelling_percent_of_conductivity": 3}, "structure": {"cell": {"a": 7.283, "c": 6.425}, "sites": [["Ga", "4d", 0, 0.5, 0.25], ["Se", "2a", 0, 0, 0], ["Se", "8h", 0.1752, 0.3214, 0]], "relaxed_in": "r²SCAN+rVV10", "starting_structure": "a calculated one from the Alexandria database"}, "ground_state": {"method": "r²SCAN+rVV10", "program": "dft", "energy_above_hull_meV_per_atom": 39, "magnetic_order": "none"}, "notes_on_the_results": {"notes": ["The conductivity would be 11% higher without four-phonon scattering, and unchanged in the relaxation-time approximation.", "Our own correction for the longest sound waves, which phono3py's mesh samples poorly, gives 11% of the conductivity.", "The grains' walls are taken to scatter every phonon. The conductivity in grains includes 0.11 W/(m K) of tunnelling, which was calculated again with the walls' scattering added to the modes' widths. The values by axis within one grain include tunnelling.", "By the fitted force constants, the lowest optical mode at Γ is 83 cm⁻¹, with 56% of its kinetic energy on Ga and 44% on Se (44% on Se2); and the lowest mode of the waves that double the cell, at q = (1/2, 0, 1/2), is 45 cm⁻¹, moving the atoms mostly perpendicular to c, with 77% of its kinetic energy on Se (39% on Se2 and 37% on Se1) and 23% on Ga. A mode can be low because its atoms are heavy, so these shares needn't show which atom is held most loosely.", "A separate calculation of its harmonic spectrum, by frozen waves, found no imaginary mode at its own wavevectors.", "The remaining notes are on the crystal's structure and ground state.", "Another structure of this formula, one from OQMD in space group C2/m, lies 6 meV per atom below the crystal."]}, "run_times": {"this_property": ["Drawing of randomly displaced supercells: 1 s on 4 vCPUs (Intel Xeon).", "r²SCAN+rVV10 single point, 104 runs: from 7 s (28 atoms, 12 k-points) to 18 s (35 atoms, 16 k-points) on 16 vCPUs (AMD EPYC), summing to 21 min.", "r²SCAN+rVV10 single point, 48 runs: from 16 s (21 atoms, 12 k-points) to 32 s (28 atoms, 9 k-points) on 4 vCPUs (AMD EPYC), summing to 18 min.", "r²SCAN DFPT permittivity and Born charges with their ground state (7 atoms, 96 k-points, further k-points of its own for the field's response): 27 s on 16 vCPUs (AMD EPYC).", "phono3py and FourPhonon, phonon Boltzmann transport with three-phonon scattering and randomly sampled four-phonon processes, after a fit of force constants to given forces (7 atoms, 1,782 three-phonon q-points): 4.5 min on 16 vCPUs (Intel Xeon).", "Together these used 8.0 vCPU-hours."]}}